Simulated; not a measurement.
{"formula": "BeAlSiO4(OH)", "space_group": "P2_1/c", "property": "the electronic and static permittivities, Born charges and optical vibrations at Γ", "method": {"name": "the dielectric response, starting from the crystal as relaxed in r²SCAN0", "program": "our DFT code", "run_in": "r²SCAN0", "as_run": ["Our DFT code calculated the response to a field and the vibrations at Γ by perturbation theory in r²SCAN0, for the relaxed crystal. The force constants come from a coarser k-mesh than usual, and are corrected by the change that r²SCAN shows between the two."], "by_quantity": ["birefringence: r²SCAN0, of the electrons alone, at long wavelengths; in size", "refractive index: r²SCAN0, of the electrons alone, at long wavelengths"], "in_general": "Perturbation theory gives the electronic permittivity and, except in most magnets, the Born charges. Where it can't take the ground state's functional, another stands in. Harmonic vibrations give the ions' part. Against measurements, r²SCAN's electronic permittivity was typically 5% off (HSE06's 2%), at worst 31% high or 66% low, and the top frequency 3%. Across 120 crystals, r²SCAN's static permittivity was typically 4% off below 20, and 21% above. Our DFT code gives the electrons' response and force constants. A repeat uses VASP. Our own scripts take slopes where runs give only forces or Berry phases, impose symmetry and sum rules, find the modes, and apply Gonze and Lee's formulas."}, "notes": ["Our DFT code calculated the response to a field and the vibrations at Γ by perturbation theory in r²SCAN0, for the relaxed crystal. The force constants come from a coarser k-mesh than usual, and are corrected by the change that r²SCAN shows between the two."], "structure": {"cell": {"a": 4.606, "b": 14.246, "c": 4.75, "beta": 100.23}, "sites": [["Be", "4e", 0.0426, 0.1989, 0.3264], ["Al", "4e", 0.4576, 0.5548, 0.2486], ["H", "4e", 0.5112, 0.2047, 0.476], ["Si", "4e", 0.0363, 0.6004, 0.6769], ["O", "4e", 0.0258, 0.7001, 0.8431], ["O", "4e", 0.152, 0.6228, 0.3789], ["O", "4e", 0.2632, 0.5325, 0.8814], ["O", "4e", 0.2886, 0.0531, 0.8992], ["O", "4e", 0.3787, 0.1679, 0.3417]], "relaxed_in": "r²SCAN0", "starting_structure": "a measured one from the Crystallography Open Database"}, "values": {"electronic_permittivity": 2.62, "static_permittivity": 6.3, "refractive_index": 1.62, "birefringence": 0.019, "lowest_optical_vibration_at_Γ_in_cm⁻¹": 93, "highest_vibration_at_Γ_without_the_longitudinal_shift_in_cm⁻¹": 3857, "highest_vibration_at_Γ_with_the_longitudinal_shift_in_cm⁻¹": 3857}, "notes_on_the_results": {"notes": ["Electronic permittivity ε∞, with the ions held: 2.61 along b, and from 2.60 to 2.66 in the plane of a and c, with a mean of 2.62. Well below the gap and above the vibrations, the mean gives a refractive index of 1.620, and the birefringence is 0.019.", "Born charges in e, as means over directions, with their range over an element's sites: Be +1.89, Al +3.04, H +0.49, Si +3.24, O −1.84 to −1.42.", "Static permittivity, with the ions free and the cell held: 6.25 along b, and from 5.72 to 6.89 in the plane of a and c, with a mean of 6.28. Of the 3.66 that the ions add to the mean, 0.56 comes from the vibration at 407 cm⁻¹ (kinetic energy 61% O and 31% Al) and 0.30 from that at 456 cm⁻¹ (79% O and 11% Al). The polar vibrations' mean frequency, weighted by what each adds and taken over inverse squares, is 522 cm⁻¹. That leaves out those under 317 cm⁻¹, which together add only 0.05.", "Optical vibrations at Γ, without the longitudinal shift, run from 93 to 3857 cm⁻¹, and number 105. The lowest one's kinetic energy is 55% O, 22% Al and 20% Si, and the highest one's 94% H. With the field that a long polar wave brings, the highest frequency in any direction is 3857 cm⁻¹."]}, "run_times": {"this_calculation": ["Our DFT code, r²SCAN0 DFPT Γ-point phonons with their ground state (36 atoms, 16 k-points): 65 min on 16 vCPUs (Intel Xeon).", "Our DFT code, r²SCAN DFPT Γ-point phonons with their ground state, 2 runs (36 atoms): 30 s (16 k-points) and 57 s (30 k-points) on 16 vCPUs.", "Our DFT code, r²SCAN0 single point (36 atoms, 10 k-points): 25 s on 16 vCPUs (Intel Xeon).", "Our DFT code, r²SCAN0 DFPT permittivity and Born charges with their ground state (36 atoms, 10 k-points): 6.7 min on 16 vCPUs (Intel Xeon).", "Together these used 20 vCPU-hours."]}}